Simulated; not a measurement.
{"formula": "TlVCl3", "space_group": "P6_3/mmc", "property": "altermagnetism and spin splitting", "method": {"name": "r²SCAN+U+rVV10 (U = 1 eV on V)", "program": "dft", "known_error": "Its classing of a given order agreed with a second analysis for all 137 antiferromagnets in our tests, so it is as sure as the calculated order and structure."}, "notes": ["These values belong to the calculated collinear order, which may well not be the real one, and another order would have others.", "The values leave out spin–orbit coupling.", "The remaining notes are on the crystal's structure and ground state.", "In our tests on five chlorides and bromides, the gap in r²SCAN with a U was up to 1.5 eV too narrow.", "With spin–orbit coupling a gap in r²SCAN+U+rVV10 is usually too narrow, so it needn't be nearer the real one than the gap without.", "r²SCAN+U+rVV10 can choose the wrong magnetic order, or give one to a crystal that really has none."], "values": {"is_altermagnet": false, "largest_spin_moment_within_a_sphere_μB": 2.42, "best_other_order_less_best_altermagnet_meV_per_magnetic_atom": -0.7}, "structure": {"cell": {"a": 6.887, "c": 5.932}, "sites": [["Tl", "2c", "1/3", "2/3", 0.25], ["V", "2a", 0, 0, 0], ["Cl", "6h", 0.8341, 0.6682, 0.25]], "relaxed_in": "r²SCAN+U+rVV10 (U = 1 eV on V)", "starting_structure": "a calculated one from the Materials Project"}, "ground_state": {"method": "r²SCAN+U+rVV10", "program": "dft", "energy_above_hull_meV_per_atom": 0, "magnetic_order": "antiferromagnetic"}, "notes_on_the_results": {"notes": ["In the calculated order, spins are opposed in all of the V–V pairs at 2.97 Å. The real crystal's pattern can be another.", "It isn't an altermagnet, since a translation takes one spin's atoms to the other's, which makes the two spins' bands the same at every k-point. Of the orders that were searched, the best altermagnet lies 0.7 meV per V higher. That compares the best order of each sort on the structure and k-points of the search's rougher runs, and so leaves out what each gains by relaxing. The two oppose about the same shares of the near pairs of spins, so a list of orders by those shares may show them as one."]}}